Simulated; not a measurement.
{"formula": "NbNiCu", "space_group": "P6/mmm", "property": "plasma frequency and Fermi velocity", "method": {"name": "r²SCAN", "program": "The DFT code and BoltzTraP2 26.3.1", "known_error": "In our tests on 28 metals, its plasma frequencies missed the measured ones by 13% in the median and were mostly too high, most of all in the magnets Fe and FeSn, at 1.7 and 2.6 times the measured."}, "notes": ["BoltzTraP2 interpolated the bands from 1248 irreducible k-points. The sums over the Fermi surface are at 300 K, without spin–orbit coupling. The plasma frequency is Drude's, unscreened. All electrons are taken to have one mean free path λ, which isn't calculated. Correlations that make electrons heavier are left out."], "values": {"plasma_frequency_eV": 5.12, "rms_fermi_velocity_1e5_m_per_s": 4.11, "resistivity_times_mean_free_path_1e-16_ohm_m2": 8.44, "lowest_plasma_frequency_eV": 4.86, "highest_plasma_frequency_eV": 5.62, "resistivity_times_mean_free_path_along_best_axis_1e-16_ohm_m2": 7.9, "resistivity_times_mean_free_path_along_worst_axis_1e-16_ohm_m2": 8.74}, "structure": {"cell": {"a": 4.178, "c": 5.223}, "sites": [["Nb", "2e", 0, 0, 0.2384], ["Ni", "2c", "1/3", "2/3", 0], ["Cu", "2d", "1/3", "2/3", 0.5]], "relaxed_in": "r²SCAN", "starting_structure": "a calculated one from the Alexandria database"}, "ground_state": {"method": "r²SCAN", "program": "dft", "energy_above_hull_meV_per_atom": 66, "magnetic_order": "none"}, "notes_on_the_results": {"notes": ["The plasma frequency is 4.86 eV in the ab plane and 5.62 along c, with a root mean square of 5.12. On their own k-mesh, these sums have 0.78 states per eV and atom at the Fermi level.", "The resistivity times λ is 8.74 × 10⁻¹⁶ Ω m² in the ab plane and 7.90 along c, with a harmonic mean of 8.44."]}, "run_times": {"this_property": ["r²SCAN single point with band energies, 5 runs (6 atoms, 800 k-points): from 11 s (bands at 80 k-points) to 33 s (bands at 320 k-points) on 4 vCPUs (Intel Xeon), summing to 2.0 min.", "r²SCAN single point with band energies, 2 runs (6 atoms, 800 k-points): 7 s (bands at 520 k-points) and 11 s (bands at 1,248 k-points) on 16 vCPUs (Intel Xeon).", "BoltzTraP2, band interpolation and Boltzmann transport, 4 runs (6 atoms, 6 bands): from 5 s (80 irreducible k-points) to 17 s (1,248 irreducible k-points) on 4 vCPUs (AMD EPYC), summing to 38 s.", "Together these used 15 vCPU-minutes."]}}